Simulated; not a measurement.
{"formula": "Na2InSbSe4", "space_group": "P2/m", "property": "effective masses", "method": {"name": "r²SCAN+rVV10 without spin–orbit coupling or phonons, as the bare bands' conductivity masses, averaged over each edge's carriers at 300 K", "program": "The DFT code and BoltzTraP2 26.3.1", "known_error": "In our tests against HSE06 with spin–orbit coupling, r²SCAN's mean masses were 8% off for the electrons of 12 semiconductors and 13% off for the holes of nine, which were mostly too light."}, "notes": ["A carrier's mass is the harmonic mean over directions.", "The distance to the next band is the least at one k-point, among the states within 0.1 eV of the edge.", "Coordinates of k are in the reciprocal axes of the conventional cell.", "The remaining notes are on the crystal's structure and ground state.", "Without spin–orbit coupling, a narrow gap in r²SCAN+rVV10 of a compound of Sb, Te, Hg or Tl can be too wide as well as too narrow."], "caution": "Some of these results are doubtful; see the notes after them.", "structure": {"cell": {"a": 6.997, "b": 4.037, "c": 7.332, "beta": 108.55}, "sites": [["Na", "1a", 0, 0, 0], ["Na", "1e", 0.5, 0.5, 0], ["In", "1f", 0, 0.5, 0.5], ["Sb", "1g", 0.5, 0, 0.5], ["Se", "2m", 0.2328, 0, 0.7263], ["Se", "2n", 0.247, 0.5, 0.2666]], "relaxed_in": "r²SCAN+rVV10", "starting_structure": "a calculated one from the Alexandria database"}, "values": {"electron_mass_mₑ": 0.34, "electron_masses_by_direction_mₑ": {"at 10° from a": 0.29, "along b": 0.33, "at 10° from the normal to the ab plane": 0.43}, "electron_density_of_states_mass_mₑ": 0.42, "effective_density_of_conduction_states_at_300_K_per_cm3": 6.9e+18, "conduction_bottom_at": "zone-boundary point k = (0.5, 0.5, −0.5)", "distance_to_the_next_conduction_band_eV": 0.91, "hole_mass_mₑ": 0.69, "hole_masses_by_direction_mₑ": {"along b": 0.39, "at 6° from the normal to the bc plane": 0.66, "at 6° from c": 3.7}, "hole_density_of_states_mass_mₑ": 1.6, "effective_density_of_valence_states_at_300_K_per_cm3": 5.1e+19, "valence_top_at": "near k = (0.5, 0.15, 0)", "distance_to_the_next_valence_band_eV": 1.06}, "ground_state": {"method": "r²SCAN+rVV10", "program": "dft", "energy_above_hull_meV_per_atom": 21, "magnetic_order": "none"}, "notes_on_the_results": {"notes": ["HSE06 puts the conduction bottom at Γ, so the electrons' masses may differ from these."]}, "run_times": {"this_property": ["r²SCAN+rVV10 single point with band energies, 5 runs (8 atoms, 120 k-points): from 4 s (bands at 78 k-points) to 22 s (bands at 320 k-points) on 16 vCPUs, summing to 61 s.", "r²SCAN+rVV10 single point with band energies (8 atoms, 120 k-points, bands at 1 k-point): 15 s on 4 vCPUs (Intel Xeon).", "BoltzTraP2, band interpolation and Boltzmann transport (8 atoms, 2 bands, 585 irreducible k-points): 4 s on 4 vCPUs (AMD EPYC).", "Together these used 18 vCPU-minutes."]}}